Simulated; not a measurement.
{"formula": "ScB2", "space_group": "P6/mmm", "property": "relaxed structure and ground state", "method": {"name": "optB88-vdW", "program": "VASP 6.6.1", "in_general": "The crystal is relaxed with density functional theory in VASP, a plane-wave PAW code, using optB88-vdW, a nonlocal van der Waals functional, with spin. DFT starts from a learned potential's guess (PET-MAD or PET-OMat) where that lies near the starting structure, and from the starting structure too where the guess goes far. A few collinear magnetic orders are tried wherever a moment survives, and the relaxation keeps the starting symmetry unless such an order lowers it. All this is at 0 K, for perfectly ordered crystals, without zero-point energy, spin–orbit coupling or a Hubbard U. VASP gives the energies, forces and stresses, and our own optimiser moves the atoms and the cell, with the stress corrected for the finite cutoff."}, "structure": {"cell": {"a": 3.139, "c": 3.526}, "sites": [["Sc", "1a", 0, 0, 0], ["B", "2d", "1/3", "2/3", 0.5]], "relaxed_in": "optB88-vdW", "starting_structure": "a measured one from the Crystallography Open Database", "before_relaxation": {"space_group": "P6/mmm", "cell": {"a": 3.15, "c": 3.52}, "sites": [["Sc", "1a", 0, 0, 0], ["B", "2d", "1/3", "2/3", 0.5]]}}, "values": {"volume_Å3_per_atom": 10.03, "density_g_per_cm3": 3.67, "formation_energy_eV_per_atom": -0.892, "band_gap_eV": 0.0, "magnetic_order": "none"}, "measured": ["Measured at an unlisted temperature: a = 3.150 Å and c = 3.520 Å (Inorganic Materials (USSR) 3, 1304, 1967; COD 1510831). The relaxed volume is 0.5% smaller."], "notes_on_the_results": {"notes": ["Relaxed ScB₂: space group P6/mmm, 3 atoms in the primitive cell, 10.03 Å³ per atom, 3.67 g/cm³", "Neighbours: Sc has 12 B at 2.53 Å and 8 Sc (6 at 3.14 and 2 at 3.53 Å). B has 3 B at 1.81 Å and 6 Sc at 2.53 Å.", "Formation energy: −0.892 eV per atom, from hcp Sc (space group P6_3/mmc) and α-rhombohedral B (space group R-3m).", "Magnetism: no moments. No lower state came from starting with parallel spins.", "Band gap (optB88-vdW): none, so it is a metal. The density of states at the Fermi level, averaged over about 0.1 eV, is 0.32 per eV per atom."]}, "run_times": {"this_calculation": ["VASP, optB88-vdW single point, 3 runs (3 atoms, light settings): from 11 s (900 k-points) to 18 s (900 k-points, spin-polarised) on 16 vCPUs (Intel Xeon), summing to 46 s.", "The learned potential PET-OMat, finite-difference Hessian to precondition DFT's relaxation, 2 runs (3 atoms): 9 to 10 s each on 4 vCPUs (AMD EPYC).", "VASP, optB88-vdW relaxation, 2 runs (3 atoms, 3 steps): 43 s (900 k-points) and 83 s (4,335 k-points) on 16 vCPUs (AMD EPYC).", "VASP, optB88-vdW single point with band energies (3 atoms, 1,617 k-points, bands at 288 k-points): 24 s on 16 vCPUs (AMD EPYC).", "Together these used 54 vCPU-minutes."]}}